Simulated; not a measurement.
{"formula": "Al5As3S3", "space_group": "Pmm2", "property": "point defect", "of": {"defect": "Pr on Al's site", "site": ["Al", "2g", 0, 0.3462, 0.0311]}, "method": {"name": "HSE06 supercell at one k-point, with the atoms held where r²SCAN left them after a search in PBEsol, and corrected for its size, with the 4f electrons of Pr held in the core, as many as Pr³⁺ has", "program": "VASP 6.6.1, with our DFT code for the band gap and the permittivities, and pydefect 0.10.1 for the correction", "known_error": "This sort of defect wasn't checked systematically, but donors' levels deeper than 0.1 eV were 0.3 eV from measured ones on average, and anion vacancies' 0.5 eV; any level at which the 4f shell of Pr gains or loses an electron is missing, and so is any charge that needs one; it binds localised holes less deeply than our study in r²SCAN, by up to 2 eV in the widest gaps."}, "notes": ["The 4f electrons of Pr are held in the core, so any band edge, level or trapping that they would bring is left out.", "An electron that might trap itself beside it wasn't sought. Only the nearest neighbours are listed, so longer bonds may be left out.", "The remaining notes are on the crystal's structure and ground state.", "The gap in r²SCAN is typically 20 to 30% too narrow, by our tests."], "structure": {"cell": {"a": 3.878, "b": 11.617, "c": 5.583}, "sites": [["Al", "1a", 0, 0, 0], ["Al", "2g", 0, 0.3462, 0.0311], ["Al", "2h", 0.5, 0.1755, 0.5045], ["As", "1c", 0.5, 0, 0.2621], ["As", "2g", 0, 0.178, 0.7641], ["S", "1b", 0, 0.5, 0.8066], ["S", "2h", 0.5, 0.3367, 0.2687]], "relaxed_in": "r²SCAN", "starting_structure": "a calculated one, made by putting other elements into a structure from the Materials Project or the Crystallography Open Database and relaxing it with the learned potential PET-OMat"}, "values": {"host_band_gap_eV": 2.31, "stable_charges": [0], "transition_levels": []}, "ground_state": {"method": "r²SCAN", "program": "our DFT code", "energy_above_hull_meV_per_atom": 25, "magnetic_order": "none"}, "notes_on_the_results": {"notes": ["Charges from +2 to −2 were calculated, in a supercell of 55 atoms whose images lie 9.6 Å apart. There, at one mean-value k-point, away from Γ, VASP relaxed 19 defect structures with PBEsol, and then, with r²SCAN, the best at each charge that the defect held. A relaxation stops, often at its first step in the second functional, once it is predicted to gain under 4 meV more in the first or 8 meV in the second, and that gain is counted. One that runs out of steps may have up to 50 meV left. The size correction (after Kumagai and Oba) uses a static permittivity of 8.0 to 9.6 by axis. Of three sites it is on the one that is lowest at a charge of 0, by 1.60 and 2.03 eV in PBEsol. Its other charges were started only there, and on another site its levels may differ.", "VASP then ran HSE06 on four of the defect's structures and on the perfect cell, with the atoms held. Those are the states that were stable in r²SCAN or might become so, and the hybrid hasn't tested any other charge. The valence-band top is the perfect cell's highest level, moved by r²SCAN's step from its k-point to the true top, and the gap of 2.3 eV is HSE06's by our DFT code.", "The defect is neutral at every Fermi level, with no level found in the gap. No positive state was found to be stable in the gap (though the crossing (+1/0) lies only 0.26 eV inside the valence band). No negative state was found to be stable in the gap (though the crossing (0/−2) lies only 0.10 eV inside the conduction band).", "Counting from the valence-band top, the study from r²SCAN's energies, in the same gap, has (+1/0) at 0.07 eV. That study's energy at a charge of +1 isn't plain r²SCAN's, whose self-interaction tends to spread a carrier. The trapped hole's energy is taken from its orbital, as calculated in the same structure without that carrier.", "At a charge of 0, it has 3 S at 2.66 to 2.74 Å, where Al had 3 S at 2.18 to 2.35 Å and 1 As at 2.46 Å (of which 1 As is now 3.42 Å away), and lies 1.4 Å off the site."]}, "run_times": {"this_property": ["Our DFT code, r²SCAN single point (11 atoms, 32 k-points): 7 s on 4 vCPUs (AMD EPYC).", "Our DFT code, HSE06 single point with band energies (11 atoms, 32 k-points, bands at 4 k-points): 83 s on 16 vCPUs (AMD EPYC).", "Our DFT code, r²SCAN single point with band energies (11 atoms, 72 k-points, bands at 4 k-points): 14 s on 4 vCPUs (AMD EPYC).", "Our DFT code, r²SCAN DFPT Γ-point phonons, permittivity and Born charges with their ground state (11 atoms, 64 k-points, further k-points of its own for the field's response): 47 s on 16 vCPUs (AMD EPYC).", "pydefect, finite-size charge corrections, 22 runs: 2 to 4 s each on 4 vCPUs, summing to 54 s.", "Its runs, timed or not, include those on the perfect crystal, and the semilocal search for the defect's structures."]}}